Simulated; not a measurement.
{"fragment": "CH3I", "formula": "CH3I", "face": "θ-CuAl₂(101)", "about": "Part of a network of reactions for the thermal atomic layer deposition of CuAl2 on itself. The slab was cut from the crystal at rev-vdW-DF2's lattice (a = 6.044, c = 4.870 Å), and is 6.3 Å thick, with its lowest 42% of atoms held and Al and Cu outermost. In rev-vdW-DF2 its surface energy is 20% above that of the lowest face that was tried, (001), at chemical potentials midway between those of the film's equilibria with its two neighbouring solids. In rev-vdW-DF2's tests of this slab with Cl, CO and an adatom, a finer k-mesh than the energies' moved an energy of adsorption by up to 0.03 eV (2.5%), a wider cell (where the site was the same) by 0.01 eV (1.1%), and more held layers by 0.11 eV (10.4%), where the percentages are of those energies' mean size. By rev-vdW-DF2's static energies this ending would take up more Al even at the film's Al-poor limit, so a lone fragment here binds to a face that would probably be partly covered. The film is taken to be this form of the crystal, though it may grow in another, or be amorphous.", "method": "Plane-wave PAW DFT. rev-vdW-DF2 made the structures and vibrations, from starts that learned potentials proposed, and r²SCAN+rVV10, optB88-vdW and RPBE are single points on those structures. optB88-vdW is close kin to rev-vdW-DF2, so their agreement shows little, and RPBE has no dispersion, so it binds large fragments too weakly. A star marks what is adsorbed. Each fragment is alone in its cell on a clean face, where a film that grows is crowded and rough. Energies are electronic, with no zero-point energy unless they say so. The slab is Al48Cu24, with its lowest 30 atoms held, in a cell of 1.41 nm² by 25 Å, with a dipole correction. Its k-mesh is 2×2 shifted for structures and 3×3 shifted for energies, which are extrapolated from a Gaussian smearing of 0.2 eV. Each energy had a search for lower electronic states. rev-vdW-DF2's also tested for a magnet, and the other methods have spin only where it found one. Free molecules and solids were relaxed in rev-vdW-DF2 too, in cells and meshes of their own, and each method has one cutoff for them and the slab. Atoms count as bonded within 1.22 times the sum of their covalent radii plus 0.1 Å, and hollows of different stacking aren't told apart. Wavenumbers are with the slab held still, so by the reduced mass the stretch of a bond to one of its atoms is too low, by up to about half where that atom is much the lighter.", "search": "The learned potential PET-MAD relaxed 40 starts, which were made by docking it at random sites. It then tried 16 changes to the lowest. Another learned potential relaxed 96 more starts. DFT relaxed 5 of the proposed structures.", "known_errors": ["Against 9 binding energies of H, O and small molecules on Ru, Rh and Ir, derived from measurements, the mean absolute error was 0.33 eV (29% of the mean size) in rev-vdW-DF2, 0.49 (43%) in r²SCAN+rVV10, 0.33 (29%) in optB88-vdW and 0.29 (25%) in RPBE. In rev-vdW-DF2, all of them were too strong. RPBE's error is mostly that of NH₃ and two alkanes, which it binds too weakly or not at all. In rev-vdW-DF2, 7 differences between them of over 0.2 eV (0.61 on average) were 25% off, and 100% had the right sign. So rev-vdW-DF2 missed our pass mark (0.2 eV and 25%, with differences under 50% off and 85% right in sign). Trends between faces are barely tested. No measured case had a halogen, a precursor or a large ligand, or was on Mo or a compound.", "A random 75 early fragments were searched again, about three times as hard and from another seed. In rev-vdW-DF2 that found a state over 0.1 eV lower (3% of a mean formation energy) in 6 of them, by at most 0.8 eV. The larger ones among them had had about 50 to 65 starts on PET-MAD, where later ones have 112."], "adsorption_energy_eV": {"reaction": "CH3I(g) → CH3I*", "rev-vdW-DF2": -0.44, "r²SCAN+rVV10": -0.43, "optB88-vdW": -0.47, "RPBE": 0.04, "range": "0.51 eV, 148% of their mean size (0.04 eV without RPBE)", "signs": "differ, but only by RPBE's"}, "formation_energy_eV": {"reaction": "CH4(g) + HI(g) → CH3I* + H2(g)", "rev-vdW-DF2": 0.22, "r²SCAN+rVV10": 0.3, "optB88-vdW": 0.16, "RPBE": 0.78, "range": "0.62 eV, 170% of their mean size (0.14 eV without RPBE)", "signs": "agree"}, "desorption": {"about": "Whole, by detailed balance with an ideal gas, assuming that every collision sticks with no barrier, on 15 sites a nm². It may react sooner. The adsorbate's atoms vibrate harmonically on a rigid slab, with imaginary modes and those under 50 cm⁻¹ raised to that, which understates the entropy of what is loosely bound.", "°C": [200, 300, 400], "rev-vdW-DF2_zero_point_change_on_adsorbing_eV": 0.01, "free_energy_of_adsorption_at_10_Pa_eV": {"rev-vdW-DF2": [0.64, 0.85, 1.05], "r²SCAN+rVV10": [0.65, 0.86, 1.06], "optB88-vdW": [0.6, 0.81, 1.02]}, "log10_rate_constant_per_s": {"rev-vdW-DF2": [10.6, 11.2, 11.6], "r²SCAN+rVV10": [10.7, 11.3, 11.7], "optB88-vdW": [10.2, 10.9, 11.4], "range": [0.5, 0.4, 0.3]}, "unbound_at_this_structure_or_too_weakly_bound_for_a_rate_in": ["RPBE"]}, "in_rev-vdW-DF2": {"bonded": "no bond to the slab", "bonds_to_the_slab_Å": "none, and the nearest contact is 3.39 Å", "own_bonds_Å": {"C1–H2": 1.09, "C1–H3": 1.09, "C1–H4": 1.09, "C1–I5": 2.19}, "bader_charge_e": -0.06, "bader_charges_e": {"C1": -0.17, "H2": 0.05, "H3": 0.05, "H4": 0.05, "I5": -0.03}, "work_function_eV": {"clean": 4.6, "with_it": 4.2}, "largest_move_of_a_slab_atom_Å": 0.08, "wavenumbers_cm-1": "19 30 41 45 75 81 461 834 838 1199 1408 1409 2986 3101 3108", "poses_and_their_eV_above_it_on_the_structures_mesh": [["no bond to the slab", 0.0], ["I to 1 Cu", 0.06]], "structure_Å": "C1 0.00 0.00 3.74; H2 0.38 0.17 4.75; H3 -0.93 0.55 3.55; H4 -0.10 -1.06 3.51; I5 1.50 0.80 2.36"}, "run_times": ["a search for a fragment's poses with the learned potential PET-MAD (77 atoms): 190 s on 16 vCPUs (Intel Xeon).", "relaxations with a learned potential, and not DFT (77 atoms): 13 s on one shared H100.", "rev-vdW-DF2 relaxation of a slab, 6 runs (72 to 77 atoms): 53 to 279 s each on 16 vCPUs (AMD EPYC, Intel Xeon).", "rev-vdW-DF2 single point on a slab, with a search for lower electronic states, 4 runs (72 to 77 atoms): 18 to 663 s each on 16 vCPUs (AMD EPYC, Intel Xeon).", "r²SCAN+rVV10 single point on a slab, with a search for lower electronic states, 2 runs (72 to 77 atoms): 156 to 322 s each on 16 vCPUs (AMD EPYC, Intel Xeon).", "optB88-vdW single point on a slab, with a search for lower electronic states, 2 runs (72 to 77 atoms): 32 to 47 s each on 16 vCPUs (AMD EPYC, Intel Xeon).", "RPBE single point on a slab, with a search for lower electronic states, 2 runs (72 to 77 atoms): 27 to 54 s each on 16 vCPUs (AMD EPYC, Intel Xeon).", "rev-vdW-DF2 force constants of an adsorbate by finite differences in the DFT code (77 atoms): 389 s on 16 vCPUs (AMD EPYC)."]}